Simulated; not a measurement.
{"formula": "Sr8Cu3In4N5", "space_group": "Immm", "property": "plasma frequency and Fermi velocity", "method": {"name": "r²SCAN", "program": "The DFT code and BoltzTraP2 26.3.1", "known_error": "In our tests on 28 metals, its plasma frequencies missed the measured ones by 13% in the median and were mostly too high, most of all in the magnets Fe and FeSn, at 1.7 and 2.6 times the measured."}, "notes": ["BoltzTraP2 interpolated the bands from 11008 irreducible k-points. The sums over the Fermi surface are at 300 K, without spin–orbit coupling. The plasma frequency is Drude's, unscreened. All electrons are taken to have one mean free path λ, which isn't calculated. Correlations that make electrons heavier are left out."], "caution": "Some of these results are doubtful; see the notes after them.", "values": {"plasma_frequency_eV": 2.34, "rms_fermi_velocity_1e5_m_per_s": 5.12, "resistivity_times_mean_free_path_1e-16_ohm_m2": 62.0, "lowest_plasma_frequency_eV": 0.49, "highest_plasma_frequency_eV": 3.98, "resistivity_times_mean_free_path_along_best_axis_1e-16_ohm_m2": 23.3, "resistivity_times_mean_free_path_along_worst_axis_1e-16_ohm_m2": 417}, "structure": {"cell": {"a": 3.819, "b": 12.393, "c": 18.948}, "sites": [["Sr", "8l", 0, 0.3482, 0.4019], ["Sr", "8l", 0, 0.352, 0.2109], ["Cu", "2a", 0, 0, 0], ["Cu", "4i", 0, 0, 0.1924], ["In", "4g", 0, 0.35, 0], ["In", "4i", 0, 0, 0.4177], ["N", "2b", 0, 0.5, 0.5], ["N", "8l", 0, 0.1506, 0.1944]], "relaxed_in": "r²SCAN", "starting_structure": "a measured one from the Crystallography Open Database"}, "ground_state": {"method": "r²SCAN", "program": "dft", "energy_above_hull_meV_per_atom": 0, "magnetic_order": "none"}, "notes_on_the_results": {"notes": ["The plasma frequency is 3.98 eV along a, 0.55 along c and 0.49 along b, with a root mean square of 2.34.", "The resistivity times λ is 23.3 × 10⁻¹⁶ Ω m² along a, 327 along c and 417 along b, with a harmonic mean of 62.0.", "Its free electrons move almost only along one direction. Such a metal often opens a gap by a Peierls distortion, which needs a larger cell or less symmetry than the relaxation allows."]}, "run_times": {"this_property": ["r²SCAN single point with band energies, 26 runs (20 atoms, 144 k-points): from 18 s (bands at 39 k-points) to 1.8 min (bands at 1,062 k-points) on 16 vCPUs (AMD EPYC), summing to 31 min.", "BoltzTraP2, band interpolation and Boltzmann transport, 5 runs (20 atoms, 3 bands): from 4 s (39 irreducible k-points) to 20 s (1,483 irreducible k-points) on 4 vCPUs (Intel Xeon), summing to 37 s.", "BoltzTraP2, band interpolation and Boltzmann transport, 2 runs (20 atoms, 3 bands): 81 s (4,246 irreducible k-points) and 6.2 min (11,008 irreducible k-points) on 32 vCPUs (AMD EPYC).", "Together these used 12 vCPU-hours."]}}